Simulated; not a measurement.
{"formula": "SrFeAuP", "space_group": "P4/nmm", "property": "Mössbauer parameters", "of": {"nucleus": "197Au"}, "method": {"name": "r²SCAN", "program": "dft", "known_error": "Those of linear gold(I) were 11 to 38% too small, and those of square-planar gold(III) up to 1.9 mm/s off, most of all where the measured one is near zero. These runs use the DFT code's usual PAW data, as the ground state did."}, "notes": ["The hyperfine field rests on the calculated magnetic order, leaves out its orbital and dipolar parts, which can be as large, and isn't given as a value. It has hardly been tested at this nucleus, and may be several times off.", "Spin–orbit coupling is left out, which can move the gradients at and beside Au. In our tests it moved some heavy elements' by next to nothing, and Bi's in Bi₂Se₃ by over half.", "The gradients are those of the magnetic state, whose order, uneven filling of the orbitals or slight distortion can give a site a gradient or an asymmetry that the structure's symmetry forbids.", "The line was fitted to shifts from −1.47 to +2.45 mm/s, so one outside that range may be further off.", "The remaining notes are on the crystal's structure and ground state.", "r²SCAN puts the magnetic metals Cr, Fe and Co too low in energy beside many of their compounds, so one that has been made can seem unstable, most of all where that element is among its competing phases.", "In square sheets of Fe in tetrahedra, r²SCAN gives moments that are too large, and often a gap. Real crystals with such sheets are mostly metals, with smaller moments or, as in FeSe and LiFeAs, no magnetic order.", "r²SCAN can give a metal moments that are too large, or that the real one lacks, and can choose the wrong order."], "caution": "The crystal's structure or ground state is in some doubt; see the notes after the results.", "structure": {"origin_choice": 2, "cell": {"a": 3.883, "c": 10.886}, "sites": [["Sr", "2c", 0.25, 0.25, 0.2604], ["Fe", "2a", 0.75, 0.25, 0], ["Au", "2b", 0.75, 0.25, 0.5], ["P", "2c", 0.25, 0.25, 0.8837]], "relaxed_in": "r²SCAN", "starting_structure": "a calculated one from the Alexandria database"}, "values": {"sites": {"Au": {"isomer_shift_mm_per_s": null, "quadrupole_splitting_mm_per_s": 4.53, "Vzz_1e21_V_per_m2": 42.7, "asymmetry": 0.07, "Vzz_axis": "along c", "contact_hyperfine_field_T": null}}}, "ground_state": {"method": "r²SCAN", "program": "dft", "energy_above_hull_meV_per_atom": 57, "magnetic_order": "antiferromagnetic"}, "notes_on_the_results": {"notes": ["The parameters are for atoms at rest. Velocities are for the γ ray of 77.3 keV. The splitting has the sign of eQVzz, for the ground level's tabulated quadrupole moment Q of +547 mb (Stone, IAEA, INDC(NDS)-0833, 2021).", "At Au the isomer shift comes out as +4.17 mm/s.", "At Au the calculation gives a contact hyperfine field of size 2.5 T.", "By Löwdin's projections in the DFT code, Au's d orbitals hold 9.69 electrons, and dxy + dx²−y² − (dxz + dyz)/2 − dz² is 0.00, with z along the axis of Vzz. These counts move charge from anions to cations, so they compare only between sites with like neighbours, and to about 0.03 electron. A positive imbalance makes Vzz more positive, but uneven p orbitals, which aren't counted, often outweigh it.", "The isomer shift is against a source in Pt, from the density at the nucleus by a straight line that is fitted to the measured shifts of 12 sites. It misses those by nearly a fifth of their range, so the shift isn't given as a value.", "The remaining notes are on the crystal's structure and ground state.", "In its magnetic order, a distortion strains the crystal by up to 0.8%, which is averaged out in the structure that is given."]}, "run_times": {"this_property": ["r²SCAN single point with electric field gradients (16 atoms, 576 k-points, spin-polarised): 96 s on 16 vCPUs (Intel Xeon).", "r²SCAN single point with electric field gradients on a coarser k-mesh as a check (16 atoms, 294 k-points, spin-polarised): 52 s on 16 vCPUs (Intel Xeon).", "r²SCAN single point (16 atoms, 294 k-points, spin-polarised): 93 s on 16 vCPUs (AMD EPYC).", "Together these used 64 vCPU-minutes."]}}